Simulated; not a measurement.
{"formula": "EuCoOS", "space_group": "P6_3mc", "property": "relaxed structure and formation energy", "method": {"name": "r²SCAN", "program": "dft", "known_error": "On magnetic metals in our tests, it missed measured formation enthalpies by 0.08 eV per atom and volumes by 2% on average. Its competing phases and elements may have used any of our builds. Put on one zero, their energies agreed within 0.13 meV per atom in nine of ten, but about one magnetic run in fifty ended in another state."}, "notes": ["A learned potential took the relaxation's first steps, and DFT finished it. No distortion of lower symmetry was looked for, except any that an order of spins or orbitals brings, so the crystal may be unstable against one.", "The hull is built from a list of measured and predicted phases of these elements, in the same method. Most of those were relaxed by a learned potential and then loosely by DFT, which in a few left the potential's cell as it was.", "In our tests the cohesive energies of 22 transition metals missed by 0.4 eV per atom on average, and a compound carries its elements' errors in proportion.", "Our list of phases has no other structure of this formula, so none was compared.", "r²SCAN can make the volume of a compound of divalent Eu 5% too small.", "r²SCAN can give a metal moments that are too large, or that the real one lacks, and can choose the wrong order."], "caution": "Some of these results are doubtful; see the notes after them.", "values": {"formation_energy_eV_per_atom": -1.923, "energy_above_hull_meV_per_atom": 0, "cohesive_energy_eV_per_atom": 5.1, "band_gap_eV": 0.0, "states_at_fermi_level_per_eV_per_atom": 0.37, "unenhanced_sommerfeld_coefficient_mJ_per_K2_per_mol_of_atoms": 0.87, "density_g_per_cm3": 6.24, "volume_Å3_per_atom": 17.21, "magnetic_order": "ferrimagnetic", "kind_of_order_is_decided_in_this_method": true, "net_moment_μB_per_formula_unit": 4.0, "dimensions_of_bonding": 3, "is_polar": true, "nearest_neighbours_Å": {"Co–O": 1.88, "Eu–O": 2.33, "Co–S": 2.34}, "neighbours": {"Eu": "3 O at 2.33 Å and 3 S at 3.03 Å [1 more S at 3.30 Å]", "Co": "1 O at 1.88 Å and 3 S at 2.34 Å [CoOS₃ tetrahedron]", "O": "1 Co at 1.88 Å and 3 Eu at 2.33 Å", "S": "3 Co at 2.34 Å and 3 Eu at 3.03 Å"}, "shortest_distances_of_other_pairs_Å": {"Eu–Co": 3.41, "Eu–Eu": 3.85, "Co–Co": 3.85}, "lowest_mixture_of_other_formulas": [{"formula": "Eu2O2S", "space_group": "P-3m1", "share_of_atoms": 0.625, "formation_energy_eV_per_atom": -2.841, "structure_is_from": "the Materials Project"}, {"formula": "CoS", "space_group": "F-43m", "share_of_atoms": 0.25, "formation_energy_eV_per_atom": -0.51, "structure_is_from": "our own calculations"}, {"formula": "Co", "share_of_atoms": 0.125}], "energy_above_that_mixture_meV_per_atom": -20}, "structure": {"cell": {"a": 3.851, "c": 10.724}, "sites": [["Eu", "2b", "1/3", "2/3", 0], ["Co", "2a", 0, 0, 0.2405], ["O", "2a", 0, 0, 0.0652], ["S", "2b", "1/3", "2/3", 0.3079]], "relaxed_in": "r²SCAN", "before_relaxation": {"source": "a calculated one from the Open Quantum Materials Database", "space_group": "P6_3mc", "cell": {"a": 3.842, "c": 11.008}, "sites": [["Eu", "2b", "1/3", "2/3", 0], ["Co", "2a", 0, 0, 0.2338], ["O", "2a", 0, 0, 0.0645], ["S", "2b", "1/3", "2/3", 0.3065]]}}, "notes_on_the_results": {"notes": ["The states at the Fermi level are averaged over about 0.1 eV. Its bands overlap so little that this average may be what gives it most of them, so they and the Sommerfeld coefficient are only rough.", "Through its 3 O and 3 S, Eu shares edges with 6 Eu and 3 Co, and corners with 6 Co. Through its 1 O and 3 S, Co shares edges with 3 Eu, and corners with 6 Eu and 6 Co (Co–S–Co 111°).", "The formation energy is relative to distorted bcc Eu (antiferromagnetic in r²SCAN), ferromagnetic fcc Co (lower in r²SCAN than its usual form), O₂ molecules and orthorhombic S₈.", "The relaxed crystal is itself among the listed phases, one from OQMD.", "Any gap is under 0.05 eV, as the valence and conduction bands touch or nearly do. r²SCAN puts europium's filled 4f states too high, which often closes a gap, and then makes its magnetic order unreliable. In that functional the crystal's electrons nearly fill whole bands, so the real one may well be a semiconductor."]}, "run_times": {"relaxation_and_ground_state": ["The learned potential PET-OMat, first guess at the structure, which DFT may not use (8 atoms): 8 s on 4 vCPUs (Intel Xeon).", "r²SCAN single point, 15 runs (8 atoms, spin-polarised): from 10 s (147 k-points, light settings) to 35 s (845 k-points) on 4 vCPUs (AMD EPYC), summing to 4.7 min.", "r²SCAN single point, 4 runs (16 atoms, 200 k-points, spin-polarised, light settings): 11 to 21 s each on 16 vCPUs (AMD EPYC), summing to 65 s.", "r²SCAN relaxation, 2 runs (8 atoms, 400 k-points, spin-polarised): 15 s (5 steps) and 23 s (6 steps) on 16 vCPUs (AMD EPYC).", "r²SCAN single point with band energies (8 atoms, 845 k-points, bands at 152 k-points, spin-polarised): 15 s on 16 vCPUs (AMD EPYC).", "r²SCAN single point with band energies (8 atoms, 845 k-points, bands at 3 k-points, spin-polarised): 28 s on 4 vCPUs (AMD EPYC).", "Together these used 53 vCPU-minutes."]}}